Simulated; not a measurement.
{"property": "capture of carriers at a defect's level", "host": "monoclinic HfO₂", "formula": "HfO2", "space_group": "P2_1/c", "defect": "Ca on a site of Hf next to W on a site of Hf", "symbol": "Ca_Hf–W_Hf", "level": "(-2/-3)", "series": ["Capture at the levels of Ca_Hf–W_Hf in monoclinic HfO₂", "Capture at the (-2/-3) level of Ca_Hf in monoclinic HfO₂, alone and with a neighbouring defect", "Capture at the (-2/-3) level of W_Hf in monoclinic HfO₂, alone and with a neighbouring defect"], "method": "Every value is calculated by DFT, and not measured, in our plane-wave PAW DFT code. Each is under its method's name: the screened hybrid HSE06; DD-r²SCAN, which is r²SCAN with a share of 1/ε∞ = 0.22 of unscreened exact exchange; the middle-range hybrid HISS; or plain r²SCAN, whose gap is too narrow. The cell has 144 sites, on r²SCAN's lattice, with one mean-value k-point and smooth cutoffs centred on 510 eV (HSE06 and HISS) and 540 eV (DD-r²SCAN and r²SCAN). Each charge's start came from a search of many sites, shapes and spins in r²SCAN and HSE06, on an earlier build. HSE06 relaxed those starts. To find two states that a downhill path joins, one charge's structure is then given the other charge and relaxed. Each method relaxed both states at those spins, and followed each along the line through the minima, with closed shells kept unpolarised. Lower electronic states were searched for at both minima's structures, and not at the other points. The points take a looser SCF tolerance than the default, which moved a test's energy by under 0.2 meV. Where the carrier leaves its orbital on the defect, the difference of the two curves is extended as a straight line. Levels have Kumagai and Oba's correction (Phys. Rev. B 89, 195205), and count from that method's own band edges. The ions beyond the cell are added, as a second vibration that a point charge displaces, to the relaxation energies, Huang–Rhys factors, light, barriers and cross-sections. Cross-sections follow Alkauskas, Yan and Van de Walle (Phys. Rev. B 90, 075202), on each method's anharmonic curves. All take HSE06's electron–phonon coupling with the bands within 26 meV of the edge, uncorrected for the cell's charge, and a point charge's Sommerfeld factor at HSE06's harmonic mean mass. That analysis is by our own code. There is no spin–orbit coupling, dispersion term, vibrational entropy or narrowing of the gap by vibrations.", "lab_check": {"result": "This kind missed most of the marks that were set before it was compared with measurements. Only its levels passed. The figures are HSE06's, mostly for Si, Ge and GaN, and no gate oxide or silicon nitride was checked.", "levels": "Passed in HSE06 and DD-r²SCAN, and missed in the other two. 55 of 57 were found, and missed by 0.13 eV on average (10% of the gap), and by up to 0.67. DD-r²SCAN's missed by 0.13, HISS's by 0.18 and r²SCAN's by 0.28. Differences within a host missed by 0.14 eV, which is 90% of their mean size, though those over 0.2 eV had the right sign in 93% of pairs. The only three in oxides (Ga₂O₃ and ZnO) were all about 0.4 eV too shallow (34 to 71% of their depth). HSE06's gaps of GaN and AlN are 8% too narrow, and the other hybrids' 5 to 16% too wide. Oxides' gaps may be further off.", "relaxation_energies": "Missed. 20 were too large by 0.17 eV on average (53% of the measured mean), as an offset and not a factor, and the other hybrids' were larger still. In GaN about 0.07 eV of that comes from how the measured ones are defined. Changes within a host were good to 28%, and those over 0.1 eV had the right sign in 96% of pairs. Ten phonon energies were 37% too low, largely as they leave out the ions beyond the cell.", "light": "Missed. All 16 energies were too low, by 0.45 eV on average (17%; DD-r²SCAN's missed by 12% and HISS's by 11%) and by up to 1.3 in ZnO, though changes over 0.2 eV within a host all had the right sign. Ten widths in GaN were within 11% on average, but their order was unreliable.", "cross_sections": "Missed badly. 30 of 44 got a value. The 16 that release under three times their relaxation energy were off by a median factor of 10, and by up to 10⁵. The other 14 were off by a median factor of about 6,000, and by up to 10¹⁰ or more, nearly all too low, as were all 7 at attractive centres.", "barriers": "Missed. The cross-sections' own had a value for only 11, which missed by 0.02 eV on average, or as much as their size. Of the 16 classical barriers on the curves, 8 were under 0.1 eV, and the rest were 0.12 to 2.3 eV. So a high barrier or a small cross-section here doesn't show that the real capture is slow."}, "known_error": "A random sample, of 69 levels of 25 defects, was repeated in HSE06 in a cell about twice as large, at one k-point. In gaps over 2 eV the levels moved by 0.3% of the gap on average, the relaxation energies by 1.5% of their mean and the barriers by 5% of theirs. In narrower gaps those were 1.3%, 7% and 27%, the last mostly in a few cases. Cross-sections typically moved under twofold, but at worst by over 10⁵ (in Ge). By the later, fuller set of those repeats, about one in nine distances between the minima, and one in seven Huang–Rhys factors, moved by 10% or more. Searching 26 crossings in all coordinates changed their barriers by about 20% of their mean, and lowered 5 by over 0.1 eV. In a small cell, VASP's HSE06 repeated 172 sums of the two relaxation energies to 0.3% of their mean in the wider gaps, and to 0.5% in the narrower. In one more it ended in another electronic state, and was 55% higher. A barrier that rests on an extended curve is rough. Searching 61 defects again, with three times the random moves, found a lower state at 7 of their 183 stable charges (4%).", "definitions": "Q is the mass-weighted distance along the straight line from the higher charge's minimum (x = 0) to the lower's (x = 1). A charge's relaxation energy is its energy at the other's structure above its own minimum. Its phonon energy is from the cell's curvature along Q about that minimum, and its Huang–Rhys factor counts the phonons in its relaxation. A barrier on the curves is the least classical energy at which the two states meet, with the carrier at its band's edge. Tunnelling or a crossing off the line can make a real activation energy far lower, and a repulsive centre's field adds to it. Marcus's is (released − λ)²/4λ, for the mean relaxation energy λ, where the two are within twofold. A capture is inverted if it releases more than the final charge's relaxation energy. Light's energies are vertical ones, between the level and that band's edge. They're given where they lie in the gap and both charges keep the carrier on the defect, and don't show that it glows. A width is at half height, for a Gaussian. It takes one vibration along the line for all those in the cell, and so is narrower than they would give wherever soft and stiff ones both take part. A cross-section is for direct capture by many phonons alone, into one final structure, and is the coefficient over √(3kT/m), with the density-of-states mass. It leaves out capture through excited or hydrogen-like states, other vibrations, Auger capture and light, so a real one can be far larger. The carrier is taken to be in its band, though many oxides trap holes by themselves. A host's atom between the sites, with an empty site beside it, has sometimes just swung aside by about 1 Å, with its bonds whole. A small v is a vacancy.", "notes_with_values_in_HSE06_unless_they_name_another_method": ["In this host HSE06 traps a hole with no defect, about 0.11 eV from its band's edge. So a defect binds one only by as much as its level is deeper than that.", "Some of these results are doubtful; see the notes after them."], "band_gap_eV": {"HSE06": 5.72, "DD-r²SCAN": 6.58, "HISS": 6.58, "r²SCAN": 4.59}, "level_above_valence_band_eV": {"HSE06": 5.41, "DD-r²SCAN": 5.78, "HISS": 6.0, "r²SCAN": 4.67}, "distance_between_the_minima_u½Å": {"HSE06": 3.78, "DD-r²SCAN": 3.79, "HISS": 3.73, "r²SCAN": 3.73}, "longest_move_of_an_atom_Å": {"HSE06": 0.33, "DD-r²SCAN": 0.33, "HISS": 0.34, "r²SCAN": 0.32}, "part_of_each_relaxation_energy_from_ions_beyond_the_cell_eV": 0.28, "states": [{"charge": -2, "net_spin_μB": 2, "structure_in_HSE06": "One Ca lies on a 7-fold site of Hf, with 7 O at 2.19 to 2.42 Å. One W lies on a 7-fold site of Hf, with 7 O at 1.97 to 2.21 Å. Those two atoms are 3.29 Å apart.", "relaxation_energy_eV": {"HSE06": 1.35, "DD-r²SCAN": 1.4, "HISS": 1.43, "r²SCAN": 1.26}, "phonon_energy_meV": {"HSE06": 32, "DD-r²SCAN": 32, "HISS": 33, "r²SCAN": 30}, "Huang_Rhys_factor": {"HSE06": 37.0, "DD-r²SCAN": 38.0, "HISS": 38.0, "r²SCAN": 36.0}}, {"charge": -3, "net_spin_μB": 3, "structure_in_HSE06": "One Ca lies on a 7-fold site of Hf, with 7 O at 2.19 to 2.39 Å. One W lies on a 7-fold site of Hf, with 7 O at 1.99 to 2.72 Å. Those two atoms are 3.14 Å apart.", "relaxation_is_a_rough_one_from_an_extended_curve_in": "HSE06, DD-r²SCAN and r²SCAN", "relaxation_energy_eV": {"HSE06": 1.31, "DD-r²SCAN": 1.4, "HISS": 1.46, "r²SCAN": 1.13}, "phonon_energy_meV": {"HSE06": 24, "DD-r²SCAN": 25, "HISS": 26, "r²SCAN": 23}, "Huang_Rhys_factor": {"HSE06": 45.0, "DD-r²SCAN": 48.0, "HISS": 49.0, "r²SCAN": 40.0}}], "electron_capture": {"reaction": "Ca_Hf–W_Hf(-2) + e⁻ → Ca_Hf–W_Hf(-3)", "centre": "repulsive", "energy_released_eV": {"HSE06": 0.31, "DD-r²SCAN": 0.8, "HISS": 0.58, "r²SCAN": -0.08}, "barrier_rests_on_an_extended_curve_in": "DD-r²SCAN", "barrier_on_the_curves_eV": {"DD-r²SCAN": 0.08}, "Marcus's_barrier_eV": {"HSE06": 0.2, "DD-r²SCAN": 0.06, "HISS": 0.13, "r²SCAN": 0.34}, "absorbed_light_that_frees_the_carrier_eV": {"HSE06": 1.67, "DD-r²SCAN": 2.19, "HISS": 2.01, "r²SCAN": 1.18}, "doubts_on_the_cross_section": "The coupling along the line is very weak, as it is where symmetry forbids it, so other vibrations, or a band just past the edge, may carry the capture.", "direct_multiphonon_cross_section_at_300_K_cm²": {"HSE06": 1.9e-24, "DD-r²SCAN": 5.4e-22, "HISS": 2.5e-23, "r²SCAN": "under 1e-24"}, "its_range_among_the_hybrids_in_decades": 2.5, "in_HSE06": {"coupling_eV_per_u½Å": 0.0012, "coupling_taken_at": "Ca_Hf–W_Hf(-3)", "Sommerfeld_factor_at_300_K": 0.00016, "coefficient_at_300_K_cm³_per_s": 1.8e-17, "cross_section_cm²": {"150 K": "under 1e-24", "450 K": 5.5e-23}}}, "hole_capture": {"reaction": "Ca_Hf–W_Hf(-3) + h⁺ → Ca_Hf–W_Hf(-2)", "centre": "attractive", "energy_released_eV": {"HSE06": 5.41, "DD-r²SCAN": 5.78, "HISS": 6.0, "r²SCAN": 4.67}, "barrier_rests_on_an_extended_curve_in": "HSE06, DD-r²SCAN, HISS and r²SCAN", "barrier_on_the_curves_eV": {"HSE06": "over 2.5", "DD-r²SCAN": "over 2.5", "HISS": "over 2.5", "r²SCAN": "over 2.5"}, "Marcus's_barrier_eV": {"HSE06": "over 2.5", "DD-r²SCAN": "over 2.5", "HISS": "over 2.5", "r²SCAN": "over 2.5"}, "emitted_light_eV": {"HSE06": 4.05, "DD-r²SCAN": 4.39, "HISS": 4.56, "r²SCAN": 3.41}, "its_width_at_0_K_eV": {"HSE06": 0.49, "DD-r²SCAN": 0.49, "HISS": 0.5, "r²SCAN": 0.48}, "doubts_on_the_cross_section": "In HSE06 the capture releases over three times its relaxation energy, where one vibration gives far too little, and other routes usually take over. The coupling along the line is very weak, as it is where symmetry forbids it, so other vibrations, or a band just past the edge, may carry the capture. An attractive centre often captures much faster through its hydrogen-like states.", "direct_multiphonon_cross_section_at_300_K_cm²": {"HSE06": "under 1e-24", "DD-r²SCAN": "under 1e-24", "HISS": "under 1e-24", "r²SCAN": "under 1e-24"}, "in_HSE06": {"coupling_eV_per_u½Å": 0.0021, "coupling_taken_at": "Ca_Hf–W_Hf(-3)", "Sommerfeld_factor_at_300_K": 45.0}}, "agreement_between_methods": {"the_level_lies": {"in the gap's upper half": "HSE06, DD-r²SCAN and HISS", "outside the gap": "r²SCAN"}, "the_lower_barrier_on_the_curves_is": {"the electron's": "HSE06, DD-r²SCAN, HISS and r²SCAN"}, "the_electron's_capture_is": {"not inverted": "HSE06, DD-r²SCAN, HISS and r²SCAN"}, "the_hole's_capture_is": {"inverted": "HSE06, DD-r²SCAN, HISS and r²SCAN"}, "range_of_λ_among_the_hybrids_as_percent_of_its_mean": 8}, "atoms_in_HSE06": {"orbital_that_takes_the_carrier": "By Löwdin's projections at x = 0.5 and one k-point, which can make like atoms differ, it has 69% on W1 (mostly d) and 6% on O5 (mostly p), and 1% on the half of the atoms that is furthest from the defect.", "bonds_and_near_distances_that_change_most_Å_from_-2_to_-3": ["O5–W1 2.191 → 2.724", "O5–Hf3 2.242 → 2.133", "Hf1–O5 2.177 → 2.087", "O5–Hf4 2.155 → 2.072", "Hf2–O1 1.997 → 1.926", "O4–W1 2.183 → 2.248"], "columns": "atom | place at x = 0, in Å from the defect's middle | move to x = 1, in Å | moments at x = 0 and 1, in μB | Bader charges likewise", "nearest_atoms": ["Ca1 | -1.24 0.19 -1.07 | -0.03 0.03 0.00 | 0.01 0.02 | 1.59 1.58", "W1 | 1.24 -0.19 1.07 | -0.08 0.10 -0.16 | 1.50 2.26 | 2.49 2.04", "O1 | -0.39 0.91 0.99 | -0.15 0.05 0.00 | 0.06 0.08 | -1.29 -1.31", "O2 | 0.62 -0.91 -0.66 | -0.06 -0.06 -0.14 | 0.04 0.08 | -1.30 -1.31", "O3 | 0.03 -1.68 1.83 | 0.04 0.01 0.00 | 0.06 0.06 | -1.32 -1.35", "O4 | 1.86 1.30 2.54 | 0.02 -0.03 0.01 | 0.04 0.05 | -1.38 -1.40", "O5 | 2.33 -1.19 2.68 | 0.17 -0.18 0.23 | 0.03 0.05 | -1.38 -1.39", "O6 | 2.29 1.36 -0.08 | 0.03 0.06 -0.04 | 0.03 0.06 | -1.39 -1.40", "O7 | -0.05 1.88 -1.83 | 0.01 -0.01 -0.01 | 0.00 0.00 | -1.35 -1.35", "O8 | 2.90 -1.30 0.13 | 0.00 0.00 -0.01 | 0.03 0.04 | -1.38 -1.40", "O9 | -1.99 -1.32 -2.59 | 0.01 -0.01 0.00 | 0.00 0.00 | -1.40 -1.40", "O10 | -2.90 1.43 0.00 | -0.07 0.02 0.00 | 0.00 0.00 | -1.41 -1.41", "O11 | -2.45 -1.40 0.17 | 0.00 0.00 0.00 | 0.00 0.00 | -1.40 -1.40", "O12 | -2.46 1.36 -2.80 | 0.00 0.00 0.00 | 0.00 0.00 | -1.41 -1.41", "Hf1 | 0.77 -2.32 3.68 | 0.03 0.02 0.00 | 0.02 0.02 | 2.76 2.75", "Hf2 | -1.65 2.36 1.53 | -0.05 0.03 0.01 | 0.02 0.06 | 2.74 2.71", "Hf3 | 3.44 -2.76 1.52 | -0.02 0.03 0.02 | 0.01 0.02 | 2.76 2.77", "Hf4 | 2.99 0.26 4.14 | 0.01 -0.04 0.00 | 0.01 0.01 | 2.76 2.76"]}, "curves_in_HSE06": {"columns": "x | Q in u½Å | the cell's energy in eV above its own minimum, of Ca_Hf–W_Hf(-2) | of Ca_Hf–W_Hf(-3). Brackets mark a point that the curve leaves out, as one charge's electrons are changing their state there or before it, and a dash one that wasn't obtained.", "points": ["-0.91 | -3.44 | 2.669 | (3.427)", "-0.73 | -2.74 | 1.458 | (2.230)", "-0.52 | -1.98 | 0.648 | (1.434)", "-0.32 | -1.21 | 0.210 | (1.008)", "0.00 | 0.00 | 0.000 | (0.815)", "0.25 | 0.94 | 0.092 | 0.576", "0.50 | 1.89 | 0.325 | 0.258", "0.75 | 2.83 | 0.658 | 0.064", "1.00 | 3.78 | 1.071 | 0.000", "1.37 | 5.17 | 1.799 | 0.137", "1.77 | 6.70 | (2.687) | 0.594", "2.19 | 8.29 | – | 1.393", "2.64 | 9.99 | – | 2.595"]}, "host_crystal": {"primitive_cell_Å": ["5.1136 0.0000 -0.0068", "0.0000 5.1816 0.0000", "-0.8647 0.0000 5.2237"], "supercell_matrix": [[-1, 2, -1], [1, 2, 1], [2, -1, -1]], "nearest_image_Å": 12.4, "means_over_directions_in_r²SCAN": {"optical_permittivity": 4.55, "static_permittivity": 17.6, "mean_longitudinal_optical_phonon_meV": 83}, "masses_of_one_band_and_valley_in_HSE06": {"electron": {"density_of_states": 1.6, "harmonic_mean": 1.3}, "hole": {"density_of_states": 3.1, "harmonic_mean": 2.7}}}, "notes_on_the_results": {"notes_with_values_in_HSE06_unless_they_name_another_method": ["At the other charge's structure Ca_Hf–W_Hf(-3) has a lower electronic state than the one whose values are given: by 0.06 eV in HISS (net spin 3 μB).", "In the search for starts this pair at -3 lay above its separated parts at every Fermi level, so there it isn't bound, and would last only while they can't move.", "In r²SCAN the level lies outside the gap, so one of the two charges would give up its carrier to a band."]}, "run_times": ["HSE06 relaxation and search for lower electronic states in our DFT code, 3 runs (144 atoms): 31 to 41 s each on one H100.", "HSE06 in our DFT code: both charges' relaxations, the points of both curves, and the searches for lower electronic states (144 atoms): 328 s on one H100.", "HSE06 relaxation of the perfect supercell, and band edges in the primitive cell, in our DFT code (144 atoms): 19 s on one H200.", "HSE06 electron–phonon couplings with the band edges in our DFT code (144 atoms): 126 s on one H100.", "DD-r²SCAN in our DFT code: both charges' relaxations, the points of both curves, and the searches for lower electronic states (144 atoms): 483 s on one H100.", "DD-r²SCAN relaxation of the perfect supercell, and band edges in the primitive cell, in our DFT code (144 atoms): 17 s on one H200.", "HISS in our DFT code: both charges' relaxations, the points of both curves, and the searches for lower electronic states (144 atoms): 381 s on one H100.", "HISS relaxation of the perfect supercell, and band edges in the primitive cell, in our DFT code (144 atoms): 49 s on one H200.", "r²SCAN in our DFT code: both charges' relaxations, the points of both curves, and the searches for lower electronic states (144 atoms): 2,021 s on 32 vCPUs (Intel Xeon Platinum 8488C).", "r²SCAN relaxation of the perfect supercell, and band edges in the primitive cell, in our DFT code (144 atoms): 20 s on 32 vCPUs (AMD EPYC)."]}